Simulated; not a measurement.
{"formula": "Mg2Hf2Ir3", "space_group": "R-3m", "property": "relaxed structure and formation energy", "method": {"name": "r²SCAN", "program": "our DFT code", "known_error": "On alloys and other crystals with few anions or none in our tests, it missed measured formation enthalpies by 0.05 eV per atom and volumes by 1.5% on average. Its competing phases and elements may have used any of our builds. Put on one zero, their energies agreed within 0.13 meV per atom in nine of ten, but about one magnetic run in fifty ended in another state."}, "notes": ["A learned potential took the relaxation's first steps, and DFT finished it. No distortion of lower symmetry was looked for, except any that an order of spins or orbitals brings, so the crystal may be unstable against one.", "The values with spin–orbit coupling rest on a further run, with no atom moved. All the others leave it out. In our tests on six compounds, our DFT code and VASP differed by 0.01 eV per atom on average in the coupling's effect on the formation energy.", "The hull is built from a list of measured and predicted phases of these elements, in the same method. Most of those were relaxed by a learned potential and then loosely by DFT, which in a few left the potential's cell as it was.", "In our tests the cohesive energies of 22 transition metals missed by 0.4 eV per atom on average, and a compound carries its elements' errors in proportion.", "The states at the Fermi level are averaged over about 0.1 eV.", "A label such as Ir1 counts that element's sites, in the structure's order.", "The formation energy is relative to hcp Mg, hcp Hf and fcc Ir.", "Our list of phases has no other structure of this formula, so none was compared."], "values": {"formation_energy_eV_per_atom": -0.76, "energy_above_hull_meV_per_atom": 63, "cohesive_energy_eV_per_atom": 6.12, "band_gap_eV": 0.0, "states_at_fermi_level_per_eV_per_atom": 0.5, "unenhanced_sommerfeld_coefficient_mJ_per_K2_per_mol_of_atoms": 1.19, "density_g_per_cm3": 12.77, "volume_Å3_per_atom": 18.24, "magnetic_order": "none", "formation_energy_with_spin_orbit_eV_per_atom": -0.75, "band_gap_with_spin_orbit_eV": 0.0, "states_at_fermi_level_with_spin_orbit_per_eV_per_atom": 0.54, "dimensions_of_bonding": 3, "is_polar": false, "nearest_neighbours_Å": {"Hf–Ir": 2.68, "Mg–Ir": 2.7}, "neighbours": {"Mg": "5 Ir (1 at 2.70, 1 at 2.81 and 3 at 2.88 Å), 3 Mg at 3.03 Å and 3 Hf at 3.16 Å", "Hf": "7 Ir (4 at 2.68 and 3 at 2.83 Å), 3 Mg at 3.16 Å and 3 Hf at 3.37 Å", "Ir1": "2 Mg at 2.81 Å, 6 Hf at 2.83 Å and 6 Ir at 3.09 Å", "Ir2": "4 Hf at 2.68 Å, 4 Mg (1 at 2.70 and 3 at 2.88 Å) and 3 Ir at 3.09 Å"}, "lowest_mixture_of_other_formulas": [{"formula": "MgHfIr2", "space_group": "Fm-3m", "share_of_atoms": 0.463, "formation_energy_eV_per_atom": -0.908, "structure_is_from": "the Materials Project"}, {"formula": "HfIr", "space_group": "Cmcm", "share_of_atoms": 0.34, "formation_energy_eV_per_atom": -1.053, "structure_is_by_analogy": true}, {"formula": "Mg44Ir7", "space_group": "F-43m", "share_of_atoms": 0.197, "formation_energy_eV_per_atom": -0.228, "structure_is_from": "the Materials Project"}], "energy_above_that_mixture_meV_per_atom": 63}, "structure": {"cell": {"a": 4.545, "c": 21.415}, "sites": [["Mg", "6c", 0, 0, 0.1312], ["Hf", "6c", 0, 0, 0.3826], ["Ir", "3a", 0, 0, 0], ["Ir", "6c", 0, 0, 0.2575]], "relaxed_in": "r²SCAN", "before_relaxation": {"source": "a calculated one from the Alexandria database", "space_group": "R-3m", "cell": {"a": 4.567, "c": 21.583}, "sites": [["Mg", "6c", 0, 0, 0.1312], ["Hf", "6c", 0, 0, 0.3825], ["Ir", "3a", 0, 0, 0], ["Ir", "6c", 0, 0, 0.2576]]}}, "notes_on_the_results": {"notes": ["No lower state came from starting with parallel or opposed spins."]}, "run_times": {"relaxation_and_ground_state": ["The learned potential PET-MAD, first guess at the structure, which DFT may not use (7 atoms): 17 s on 4 vCPUs (AMD EPYC).", "Our DFT code, r²SCAN single point, 9 runs: from 7 s (7 atoms, 256 k-points, light settings) to 26 s (14 atoms, 128 k-points, spin-polarised, light settings) on 4 vCPUs (AMD EPYC), summing to 2.0 min.", "Our DFT code, r²SCAN single point, 2 runs (14 atoms, 128 k-points, spin-polarised, light settings): 14 to 17 s each on 16 vCPUs (AMD EPYC).", "Our DFT code, r²SCAN relaxation (7 atoms, 320 k-points, 4 steps): 15 s on 4 vCPUs (AMD EPYC).", "Our DFT code, r²SCAN single point with band energies (7 atoms, 392 k-points, bands at 180 k-points): 13 s on 4 vCPUs (AMD EPYC).", "Our DFT code, r²SCAN single point with density of states (7 atoms, 196 k-points, 1,568-point k-mesh for the density of states): 19 s on 4 vCPUs (AMD EPYC).", "Our DFT code, r²SCAN+SOC single point with density of states (7 atoms, 196 k-points, 1,568-point k-mesh for the density of states): 21 s on 16 vCPUs (AMD EPYC).", "Together these used 26 vCPU-minutes."]}}